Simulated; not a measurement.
{"formula": "C10H12N2O10Zn2", "space_group": "P2_1/c", "property": "orbital make-up of the electronic states", "method": {"name": "r²SCAN+rVV10, with Löwdin's projections of the states", "program": "our DFT code", "known_error": "In our tests on 61 crystals, our DFT code and VASP agreed within 0.05 eV on a centre and 1 point on a share nine times in ten, but another choice of orbitals often changes a share by 10 to 60% of itself, and typically moves a centre by 0.1 eV, or by 0.3 for an early metal's d and 0.7 for a metal's p."}, "notes": ["Our DFT code projects the states on free atoms' orbitals, made orthogonal by Löwdin's method, and our own script averages over energy, so counts and shares are approximate.", "A shell's centre is the mean energy of the middle 80% of its filled states, over all its element's atoms, and its marks are the means around their 10% and 90% points. Its count includes its share of the bonds, so a formally empty shell has one too.", "In our tests against measurement (in arXiv:1505.05245 and arXiv:2007.11150), r²SCAN put the d states of Zn and Cd 1.6 to 3.2 eV too high.", "Energies are from the valence-band top, and states are counted down to −12 eV, or −17 for Zn 3d. A shell may have gaps between its marks, so its centre is a mean and needn't be a level. Weight in a distant band can pull a mark far out, and the centre too.", "The shares of the highest filled and the lowest empty state are means over any states that are degenerate with them. Those within 0.3 eV can differ, since a flatter band nearby can outweigh that state.", "The rest of the states lies in shells that aren't named, such as most elements' outer s, or in no orbital, as between the atoms. Most metals' empty p shells aren't projected on, so their neighbours' counts and shares take in part of that weight.", "The remaining notes are on the crystal's structure and ground state.", "The gap in r²SCAN+rVV10 is typically 20 to 30% too narrow, by our tests."], "caution": "Some of these results are doubtful; see the notes after them.", "values": {"filled_shells": {"N 2p": {"electrons_per_atom": 3.6, "centre_eV": -4.69, "lower_mark_eV": -10.2, "upper_mark_eV": -1.3}, "H 1s": {"electrons_per_atom": 0.6, "centre_eV": -5.84, "lower_mark_eV": -9.0, "upper_mark_eV": -2.9}, "Zn 3d": {"electrons_per_atom": 10.0, "centre_eV": -3.91, "lower_mark_eV": -5.2, "upper_mark_eV": -2.1}, "C 2p": {"electrons_per_atom": 2.4, "centre_eV": -5.32, "lower_mark_eV": -9.1, "upper_mark_eV": -1.5}, "O 2p": {"electrons_per_atom": 4.8, "centre_eV": -3.47, "lower_mark_eV": -7.6, "upper_mark_eV": -0.7}}, "shares_within_0.3_eV_of_the_valence_band_top_percent": {"O 2p": 67, "Zn 3d": 13, "C 2p": 9, "N 2p": 6, "H 1s": 1, "the rest": 4}, "shares_within_0.3_eV_of_the_conduction_band_bottom_percent": {"N 2p": 54, "C 2p": 42, "O 2p": 1, "the rest": 4}, "shares_of_the_highest_filled_state_percent": {"O 2p": 80, "Zn 3d": 14, "C 2p": 5, "the rest": 2}, "shares_of_the_lowest_empty_state_percent": {"N 2p": 53, "C 2p": 42, "O 2p": 1, "H 1s": 1, "the rest": 4}}, "structure": {"cell": {"a": 6.764, "b": 13.719, "c": 9.846, "beta": 131.08}, "sites": [["N", "4e", 0.1075, 0.0682, 0.4594], ["H", "4e", 0.0219, 0.5336, 0.6025], ["H", "4e", 0.2202, 0.0859, 0.8986], ["H", "4e", 0.2699, 0.6215, 0.2316], ["H", "4e", 0.4636, 0.4982, 0.1583], ["H", "4e", 0.3355, 0.7071, 0.4845], ["H", "4e", 0.4515, 0.2109, 0.7994], ["Zn", "4e", 0.284, 0.1852, 0.4129], ["C", "4e", 0.0659, 0.1014, 0.9034], ["C", "4e", 0.1489, 0.5668, 0.1281], ["C", "4e", 0.1381, 0.6616, 0.7633], ["C", "4e", 0.1992, 0.1552, 0.0788], ["C", "4e", 0.2565, 0.4988, 0.088], ["O", "4e", 0.078, 0.7463, 0.7774], ["O", "4e", 0.2001, 0.1159, 0.1946], ["O", "4e", 0.3101, 0.2357, 0.1032], ["O", "4e", 0.3575, 0.6225, 0.8819], ["O", "4e", 0.4819, 0.1921, 0.9084]], "relaxed_in": "r²SCAN+rVV10", "starting_structure": "a measured one from the Crystallography Open Database"}, "ground_state": {"method": "r²SCAN+rVV10", "program": "our DFT code", "energy_above_hull_meV_per_atom": 145, "magnetic_order": "none"}, "notes_on_the_results": {"notes": ["What a shell has below the lowest energy that is counted, as in the 2s bands of N, O and F, is left out, so its count can be short. That limit may run through a band here, so the marks and centres of N 2p may depend on it.", "The remaining notes are on the crystal's structure and ground state.", "Its volume ends 6% smaller than in the measured structure from which it began."]}, "run_times": {"this_property": ["Our DFT code, r²SCAN+rVV10 single point with density of states (72 atoms, 48 k-points, 256-point k-mesh for the density of states): 3.0 min on 16 vCPUs (AMD EPYC)."]}}